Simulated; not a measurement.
{"formula": "Ti3WIr2", "space_group": "P4/mmm", "property": "plasma frequency and Fermi velocity", "method": {"name": "r²SCAN", "program": "The DFT code and BoltzTraP2 26.3.1", "known_error": "In our tests on 28 metals, its plasma frequencies missed the measured ones by 13% in the median and were mostly too high, most of all in the magnets Fe and FeSn, at 1.7 and 2.6 times the measured."}, "notes": ["BoltzTraP2 interpolated the bands from 1360 irreducible k-points. The sums over the Fermi surface are at 300 K, without spin–orbit coupling. The plasma frequency is Drude's, unscreened. All electrons are taken to have one mean free path λ, which isn't calculated. Correlations that make electrons heavier are left out."], "values": {"plasma_frequency_eV": 3.84, "rms_fermi_velocity_1e5_m_per_s": 3.86, "resistivity_times_mean_free_path_1e-16_ohm_m2": 13.6, "lowest_plasma_frequency_eV": 2.81, "highest_plasma_frequency_eV": 4.26, "resistivity_times_mean_free_path_along_best_axis_1e-16_ohm_m2": 10.7, "resistivity_times_mean_free_path_along_worst_axis_1e-16_ohm_m2": 28.5}, "structure": {"cell": {"a": 3.121, "c": 9.338}, "sites": [["Ti", "1a", 0, 0, 0], ["Ti", "2g", 0, 0, 0.3358], ["W", "1d", 0.5, 0.5, 0.5], ["Ir", "2h", 0.5, 0.5, 0.1608]], "relaxed_in": "r²SCAN", "starting_structure": "a calculated one from the Alexandria database"}, "ground_state": {"method": "r²SCAN", "program": "dft", "energy_above_hull_meV_per_atom": 57, "magnetic_order": "none"}, "notes_on_the_results": {"notes": ["The plasma frequency is 4.26 eV in the ab plane and 2.81 along c, with a root mean square of 3.84. On their own k-mesh, these sums have 0.57 states per eV and atom at the Fermi level.", "The resistivity times λ is 10.7 × 10⁻¹⁶ Ω m² in the ab plane and 28.5 along c, with a harmonic mean of 13.6.", "The remaining notes are on the crystal's structure and ground state.", "The crystal lies 57 meV per atom above another structure of this formula, one built by analogy with a form of Ti₃MoIr₂, in space group Cmmm."]}, "run_times": {"this_property": ["r²SCAN single point with band energies, 5 runs (6 atoms, 486 k-points): from 13 s (bands at 90 k-points) to 23 s (bands at 320 k-points) on 4 vCPUs (Intel Xeon), summing to 96 s.", "r²SCAN single point with band energies, 2 runs (6 atoms, 486 k-points): 11 s (bands at 1,360 k-points) and 15 s (bands at 528 k-points) on 16 vCPUs.", "BoltzTraP2, band interpolation and Boltzmann transport, 4 runs (6 atoms): from 5 s (7 bands, 90 irreducible k-points) to 20 s (8 bands, 1,360 irreducible k-points) on 4 vCPUs (AMD EPYC), summing to 38 s.", "Together these used 16 vCPU-minutes."]}}